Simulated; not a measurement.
{"formula": "Ni2RuPd", "space_group": "P4/mmm", "property": "Mössbauer parameters", "of": {"nucleus": "99Ru"}, "method": {"name": "r²SCAN", "program": "dft", "known_error": "In our tests its isomer shifts missed 11 measured ones by 0.06 mm/s on average, of a range of 1.9."}, "notes": ["The parameters are for atoms at rest. Velocities are for the γ ray of 89.4 keV. The coupling is eQVzz, for the excited level's tabulated quadrupole moment Q of +231 mb (Stone, IAEA, INDC(NDS)-0833, 2021).", "The isomer shift is against Ru metal, from the density at the nucleus by a straight line that is fitted to the measured shifts of 11 sites. Four of those are complex ions, which we calculated in salts of our own choice. We haven't compared this nucleus's calculated couplings with measured ones."], "values": {"sites": {"Ru": {"isomer_shift_mm_per_s": 0.04, "quadrupole_coupling_mm_per_s": -0.03, "Vzz_1e21_V_per_m2": -0.4, "asymmetry": 0, "Vzz_axis": "along c"}}}, "structure": {"cell": {"a": 2.626, "c": 7.169}, "sites": [["Ni", "2g", 0, 0, 0.2395], ["Ru", "1c", 0.5, 0.5, 0], ["Pd", "1d", 0.5, 0.5, 0.5]], "relaxed_in": "r²SCAN", "starting_structure": "a calculated one from the Alexandria database"}, "ground_state": {"method": "r²SCAN", "program": "dft", "energy_above_hull_meV_per_atom": 109, "magnetic_order": "none"}, "notes_on_the_results": {"notes": ["By Löwdin's projections, Ru's d orbitals hold 7.29 electrons, and dxy + dx²−y² − (dxz + dyz)/2 − dz² is −0.07, with z along the axis of Vzz. These counts move charge from anions to cations, so they compare only between sites with like neighbours, and to about 0.03 electron. A positive imbalance makes Vzz more positive, but uneven p orbitals, which aren't counted, often outweigh it."]}, "run_times": {"this_property": ["r²SCAN single point with electric field gradients (4 atoms, 19,404 k-points): 11 s on 16 vCPUs (AMD EPYC).", "r²SCAN single point with electric field gradients (4 atoms, 7,744 k-points): 31 s on 4 vCPUs (Intel Xeon).", "r²SCAN single point (4 atoms, 4,332 k-points): 39 s on 4 vCPUs (Intel Xeon).", "Together these used 7.6 vCPU-minutes."]}}